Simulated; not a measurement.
{"formula": "CaY4Ag5", "space_group": "P4/mmm", "property": "surface energy and work function", "of": {"face": "(0 0 1)", "termination": "half a plane of Ca, with Ag at 1.99 Å beneath it as cut"}, "method": {"name": "r²SCAN on a slab", "program": "dft", "known_error": "In our r²SCAN tests, work functions were 0.2 eV too low on average and up to 0.7 (37 faces of 16 crystals), and five elements' mean surface energies within 21% of measurement; compounds' are untested."}, "notes": ["The surface stress is rough: in our test on one face of a metal, it went from 0.8 to 1.9 N/m with the mesh and the thickness.", "The cut leaves half of one plane on each side, and a face that ends in a whole plane can have very different values.", "The cut breaks 30.4 Ca–Ag (3.25 Å), 15.2 Ca–Ca (3.63 Å) and 7.6 Ca–Y (3.70 Å) bonds per nm², for the two new faces together.", "The slab is bare and stoichiometric. A learned potential (PET-OMat) chose its cut and starting positions, from which r²SCAN relaxed it. A reconstruction may have been missed, and no other thickness was tried."], "values": {"surface_energy_J_per_m2": 1.0, "work_function_eV": 2.41, "tensile_surface_stress_averaged_over_directions_N_per_m": 0.5, "outer_atoms_move_out_from_slab_middle_A": {"Ca": -0.29}}, "structure": {"cell": {"a": 3.629, "c": 18.29}, "sites": [["Ca", "1a", 0, 0, 0], ["Y", "2g", 0, 0, 0.2023], ["Y", "2g", 0, 0, 0.4012], ["Ag", "1d", 0.5, 0.5, 0.5], ["Ag", "2h", 0.5, 0.5, 0.1089], ["Ag", "2h", 0.5, 0.5, 0.3012]], "relaxed_in": "r²SCAN", "starting_structure": "a calculated one from the Open Quantum Materials Database", "slab": {"atoms": 20, "thickness_A": 18.3, "surface_cell": {"a": 5.13, "b": 5.13, "gamma": 90.0}}}, "ground_state": {"method": "r²SCAN", "program": "dft", "energy_above_hull_meV_per_atom": 6, "magnetic_order": "none"}, "notes_on_the_results": {"notes": ["Another cut of this face gives 0.95 J/m², as the mean of its two sides."]}, "run_times": {"this_property": ["The learned potential PET-OMat, first guess at the structure, which DFT may not use (10 atoms): 9 s on 4 vCPUs (Intel Xeon).", "The learned potential PET-OMat, screening and relaxations of candidate slabs, 3 runs (at most 112 atoms): from 19 s (1 face) to 2.1 min (15 faces) on 16 vCPUs (Intel Xeon), summing to 3.0 min.", "r²SCAN relaxation in a fixed cell, 5 runs (cell with vacuum): from 11 s (10 atoms, 100 k-points, 4 steps) to 2.1 min (30 atoms, 20 k-points, 4 steps) on 16 vCPUs, summing to 4.8 min.", "r²SCAN single point (10 atoms, 225 k-points, cell with vacuum): 51 s on 4 vCPUs (Intel Xeon).", "r²SCAN single point, 8 runs: from 10 s (10 atoms, 900 k-points) to 86 s (30 atoms, 45 k-points, cell with vacuum) on 16 vCPUs, summing to 5.3 min.", "Together these used 3.6 vCPU-hours.", "These runs were for 5 cuts of its faces together."]}}